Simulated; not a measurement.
{"material": "amorphous B₀.₉Ti₀.₁O₁.₅₅ on monolayer MoS₂", "family": "amorphous insulators on monolayer channels", "design": {"channel": "MoS2", "host": "B", "guest": "Ti", "share": 0.1, "nitrogen": 0}, "what": "one periodic stack of amorphous B₀.₉Ti₀.₁O₁.₅₅ and monolayer MoS₂, with two interfaces", "formula": "Mo12Ti5B50H8O89S24", "method": "A stack is periodic, with one perfect trigonal prismatic sheet of 12 formula units between the two faces of a film of the insulator. The film was melted and quenched alone by the learned potential PET-MAD, with every mass set to 25 u, and four hydrogens on each face, which extra anions balance (two H₂O in an oxide). Restraints kept it within 21 Å, the anions apart, and each hydrogen on an anion near its face. That potential, with D3's dispersion, laid the sheet on the film and set the stack's height. Then r²SCAN+rVV10 relaxed its atoms for up to about eight steps at Γ, and r²SCAN at one other k-point lined up the sheet and the film's middle by the potentials at their atoms. The insulator's edges are medians over 6 cells of the glass alone, which PET-MAD quenched and r²SCAN relaxed. They are from PBE0 with 1/ε∞ of exact exchange, in one snapshot of PET-MAD's zero-point and 300 K vibrations. The sheet is cut from the 2H crystal, as r²SCAN+rVV10 relaxes that. Its edges are the free sheet's in HSE06, each moved as spin–orbit coupling moves r²SCAN's. The code is our DFT code, but for the crystal, the spin–orbit shifts and the glass's ε∞, which are VASP's.", "check_against_measurements": {"summary": "This method failed its check, against 20 barriers for holes by photoemission on MoS₂ and WS₂ of one or more layers. A change of insulator was 1.31 eV off (root mean square), where 0.5 was allowed and predicting no change gives 1.28. The values were 1.0 eV off, and the worst, one each of TiO₂ and ZnO, 2.5 eV. Three changes of channel on silica were 0.95 eV off, against 0.57. Six conduction edges by internal photoemission were from 0.4 eV too low to 1.4 eV too high. These figures are from before hydrogen was tethered to the anions in the melt. The channel's gap, which the barrier for electrons subtracts, is unchecked, as are the density, the permittivity and the bonds.", "properties": {}}, "caveats": ["The barriers rest on the dipoles of the film's faces, which the potential and the assumed amount of hydrogen set, and the standard errors leave that out. The potential feels no long-range field, and nothing keeps a film unpolarised. So a stack's barriers are for the film's middle, between faces whose own can differ by 2 eV. An insulator that is grown on a sheet may meet it quite differently, and its screening of the sheet's gap isn't included.", "A stack has a gap if r²SCAN gives it over 0.3 eV at its one k-point. The others are averaged in, and the mean is unsound if they are the majority.", "By our own rule, a cell is partly crystallised if its cations' strongest Bragg peak is over half a perfect crystal's. Glassy ones have 0.15 to 0.4 of it, and some lie between.", "The hybrid's gaps of these glasses can miss those of real films by about 2 eV either way. Silica's is 9.9 eV against a measured 8.9 (Afanas'ev and Stesmans, 2000).", "The quick quench leaves defects in some films, such as molecules of water, or silicon with under four anions."], "this_stack": {"electron_barrier_ev": 2.174, "hole_barrier_ev": 4.41, "r2scan_gap_at_one_k_point_ev": 2.035}, "mean_of_all_stacks": {"electron_barrier_ev": 2.406, "hole_barrier_ev": 4.178, "percent_with_a_gap": 93.75}, "partly_crystallised": false, "strongest_bragg_peak_of_the_cations": 0.138, "closest_pair_across_without_hydrogen": {"atoms": "S–O", "angstrom": 2.94}, "hydrogens_on_no_anion": 0, "oxygens_with_two_or_more_hydrogens": 1, "quench_ps": 15.0, "structure_from_learned_potential": {"lattice_angstrom": [[11.0, 0.0, 0.0], [-5.5, 9.526, 0.0], [0.0, 0.0, 27.946]], "sites_fractional": [["Mo", 0.1695, 0.6669, 0.0538], ["S", 0.8366, 0.3335, 0.9982], ["S", 0.835, 0.3333, 0.109], ["Mo", 0.3362, 0.0009, 0.0542], ["S", 0.0031, 0.668, 0.9982], ["S", 0.0032, 0.6668, 0.1095], ["Mo", 0.1696, 0.1677, 0.0551], ["S", 0.836, 0.8341, 0.9989], ["S", 0.836, 0.8339, 0.1101], ["Mo", 0.3362, 0.5008, 0.0544], ["S", 0.0046, 0.168, 0.9993], ["S", 0.0025, 0.1681, 0.1104], ["Mo", 0.5031, 0.834, 0.0543], ["S", 0.1688, 0.4993, 0.9988], ["S", 0.1688, 0.5009, 0.1099], ["Mo", 0.5028, 0.3342, 0.0542], ["S", 0.1692, 0.0021, 0.9991], ["S", 0.1695, 0.0004, 0.1102], ["Mo", 0.6688, 0.6672, 0.0545], ["S", 0.3355, 0.3334, 0.999], ["S", 0.3371, 0.3349, 0.1102], ["Mo", 0.8364, 0.0012, 0.0545], ["S", 0.503, 0.6679, 0.999], ["S", 0.5028, 0.6681, 0.1101], ["Mo", 0.6692, 0.1671, 0.0536], ["S", 0.337, 0.8345, 0.9986], ["S", 0.3359, 0.8338, 0.1097], ["Mo", 0.8358, 0.5004, 0.0538], ["S", 0.5024, 0.1677, 0.9984], ["S", 0.5035, 0.168, 0.1095], ["Mo", 0.003, 0.8339, 0.0544], ["S", 0.6686, 0.501, 0.9986], ["S", 0.6696, 0.5006, 0.1098], ["Mo", 0.0025, 0.3334, 0.0544], ["S", 0.6695, 0.0, 0.9985], ["S", 0.6692, 0.0017, 0.1097], ["B", 0.3582, 0.8424, 0.5496], ["O", 0.7351, 0.0083, 0.6933], ["B", 0.451, 0.7324, 0.3567], ["O", 0.0864, 0.8996, 0.3892], ["B", 0.1028, 0.6652, 0.5637], ["O", 0.6637, 0.4007, 0.3551], ["O", 0.5619, 0.6616, 0.5551], ["O", 0.0873, 0.5688, 0.291], ["Ti", 0.0342, 0.0396, 0.8132], ["O", 0.7721, 0.9767, 0.4219], ["O", 0.8554, 0.706, 0.6346], ["O", 0.9964, 0.6449, 0.5935], ["O", 0.5323, 0.1538, 0.4065], ["B", 0.5133, 0.4976, 0.7759], ["O", 0.4057, 0.7493, 0.5496], ["B", 0.1842, 0.8702, 0.3708], ["O", 0.5134, 0.2217, 0.5587], ["O", 0.3326, 0.0901, 0.8448], ["O", 0.1732, 0.1325, 0.3314], ["B", 0.038, 0.0626, 0.3148], ["B", 0.5384, 0.7717, 0.557], ["B", 0.0802, 0.4037, 0.4266], ["O", 0.5637, 0.9837, 0.7548], ["O", 0.078, 0.3414, 0.7203], ["B", 0.7749, 0.9746, 0.5521], ["B", 0.2803, 0.4687, 0.3711], ["B", 0.7348, 0.6922, 0.6527], ["O", 0.9097, 0.2749, 0.8313], ["O", 0.4417, 0.9826, 0.5402], ["O", 0.0988, 0.465, 0.793], ["O", 0.8718, 0.3454, 0.5066], ["O", 0.3235, 0.9657, 0.3754], ["O", 0.9803, 0.6629, 0.7726], ["B", 0.653, 0.8506, 0.4133], ["B", 0.6246, 0.7245, 0.2703], ["O", 0.1209, 0.1575, 0.7003], ["O", 0.5191, 0.4327, 0.55], ["B", 0.9846, 0.4364, 0.3009], ["O", 0.626, 0.5628, 0.6635], ["O", 0.8133, 0.7175, 0.8073], ["O", 0.7504, 0.4009, 0.4497], ["B", 0.118, 0.7011, 0.3037], ["B", 0.0463, 0.3826, 0.8326], ["O", 0.0108, 0.3302, 0.2905], ["B", 0.0496, 0.4289, 0.7469], ["O", 0.4759, 0.5323, 0.4817], ["O", 0.0743, 0.5512, 0.5354], ["B", 0.8355, 0.1618, 0.8607], ["B", 0.9831, 0.7218, 0.6299], ["O", 0.0949, 0.7996, 0.6593], ["O", 0.5312, 0.588, 0.8066], ["O", 0.8863, 0.4061, 0.2183], ["O", 0.4527, 0.9603, 0.8479], ["O", 0.975, 0.481, 0.7254], ["B", 0.7297, 0.3452, 0.3275], ["B", 0.6585, 0.1155, 0.2887], ["O", 0.2875, 0.0162, 0.6853], ["O", 0.1446, 0.7431, 0.3506], ["O", 0.9721, 0.1424, 0.4608], ["O", 0.88, 0.0684, 0.5805], ["O", 0.1454, 0.4249, 0.3841], ["Ti", 0.621, 0.4143, 0.6937], ["B", 0.6747, 0.0581, 0.7227], ["O", 0.9575, 0.407, 0.4261], ["O", 0.1272, 0.796, 0.2705], ["O", 0.5346, 0.9912, 0.2831], ["B", 0.0601, 0.2517, 0.4898], ["O", 0.5676, 0.8445, 0.377], ["O", 0.0822, 0.2455, 0.5374], ["O", 0.9154, 0.3679, 0.5887], ["Ti", 0.7016, 0.5894, 0.3466], ["O", 0.7825, 0.1207, 0.2805], ["O", 0.1248, 0.4131, 0.8729], ["O", 0.8811, 0.6466, 0.2083], ["O", 0.7539, 0.3979, 0.6451], ["Ti", 0.5773, 0.3344, 0.424], ["O", 0.4097, 0.7576, 0.3134], ["O", 0.85, 0.9739, 0.8103], ["O", 0.1339, 0.3789, 0.4676], ["O", 0.2185, 0.7927, 0.5584], ["O", 0.4914, 0.2376, 0.6739], ["B", 0.9082, 0.5471, 0.7447], ["B", 0.5905, 0.1207, 0.764], ["O", 0.6931, 0.0923, 0.8564], ["Ti", 0.6931, 0.7925, 0.8034], ["O", 0.7913, 0.9506, 0.5052], ["O", 0.8457, 0.728, 0.379], ["B", 0.9413, 0.7577, 0.7879], ["O", 0.4813, 0.2904, 0.4804], ["O", 0.579, 0.5182, 0.4087], ["B", 0.1068, 0.2392, 0.7342], ["B", 0.4052, 0.1054, 0.6593], ["B", 0.2807, 0.2386, 0.3547], ["O", 0.7296, 0.8135, 0.6576], ["O", 0.1169, 0.2087, 0.781], ["B", 0.8362, 0.3883, 0.6179], ["O", 0.7927, 0.6011, 0.2904], ["O", 0.3797, 0.6061, 0.3791], ["B", 0.017, 0.1714, 0.5779], ["O", 0.9908, 0.1129, 0.2797], ["B", 0.5803, 0.9604, 0.8489], ["O", 0.0414, 0.8976, 0.7825], ["O", 0.2674, 0.6586, 0.8912], ["B", 0.162, 0.9422, 0.6624], ["O", 0.6263, 0.7386, 0.4406], ["O", 0.8702, 0.4135, 0.3275], ["B", 0.5563, 0.5961, 0.4425], ["B", 0.9262, 0.1917, 0.2837], ["O", 0.0925, 0.2126, 0.6193], ["O", 0.5878, 0.8187, 0.2559], ["O", 0.9427, 0.9332, 0.333], ["B", 0.5026, 0.313, 0.5284], ["B", 0.9593, 0.8537, 0.3673], ["B", 0.5104, 0.8585, 0.2845], ["B", 0.9573, 0.4242, 0.542], ["B", 0.4606, 0.086, 0.5719], ["O", 0.699, 0.6941, 0.2343], ["O", 0.358, 0.5094, 0.9018], ["B", 0.7086, 0.8708, 0.6973], ["O", 0.5262, 0.1605, 0.7954], ["B", 0.4039, 0.1023, 0.3865], ["O", 0.6695, 0.8004, 0.7394], ["O", 0.4928, 0.4066, 0.7445], ["B", 0.2153, 0.0033, 0.8722], ["B", 0.8455, 0.0217, 0.4638], ["B", 0.8618, 0.3862, 0.4601], ["O", 0.6442, 0.9001, 0.5713], ["O", 0.3713, 0.2112, 0.3812], ["O", 0.2067, 0.8929, 0.8974], ["O", 0.905, 0.1328, 0.8953], ["O", 0.4259, 0.0468, 0.6185], ["O", 0.6016, 0.6597, 0.3125], ["B", 0.8066, 0.6411, 0.244], ["B", 0.1047, 0.1296, 0.6528], ["B", 0.5155, 0.5423, 0.5286], ["O", 0.5899, 0.844, 0.8439], ["O", 0.1075, 0.0307, 0.8719], ["O", 0.3175, 0.3772, 0.3529], ["O", 0.642, 0.2244, 0.3037], ["B", 0.4378, 0.0684, 0.8302], ["O", 0.7719, 0.4995, 0.7327], ["O", 0.1051, 0.0107, 0.6376], ["O", 0.6992, 0.1951, 0.7308], ["B", 0.2498, 0.5272, 0.8872], ["H", 0.8889, 0.4956, 0.2117], ["H", 0.7171, 0.7442, 0.2043], ["H", 0.8097, 0.3374, 0.1994], ["H", 0.0828, 0.7527, 0.2404], ["H", 0.8457, 0.0461, 0.9117], ["H", 0.1883, 0.6647, 0.8796], ["H", 0.3395, 0.4157, 0.8957], ["H", 0.2908, 0.8865, 0.8929]]}, "structure_after_r2scan": {"lattice_angstrom": [[11.0, 0.0, 0.0], [-5.5, 9.526, 0.0], [0.0, 0.0, 27.946]], "sites_fractional": [["Mo", 0.1929, 0.6448, 0.0567], ["S", 0.8597, 0.3109, 0.001], ["S", 0.8587, 0.3111, 0.1125], ["Mo", 0.3594, 0.9782, 0.0574], ["S", 0.0264, 0.6454, 0.0009], ["S", 0.0269, 0.6437, 0.1123], ["Mo", 0.1928, 0.1447, 0.0578], ["S", 0.8594, 0.8114, 0.0016], ["S", 0.8591, 0.8115, 0.1133], ["Mo", 0.3595, 0.478, 0.0575], ["S", 0.0267, 0.1448, 0.0016], ["S", 0.0258, 0.1448, 0.1135], ["Mo", 0.5261, 0.8113, 0.0572], ["S", 0.1924, 0.477, 0.0019], ["S", 0.1925, 0.4784, 0.1131], ["Mo", 0.5262, 0.3115, 0.0573], ["S", 0.1929, 0.979, 0.0019], ["S", 0.1926, 0.9774, 0.1136], ["Mo", 0.6923, 0.6446, 0.0574], ["S", 0.3589, 0.3111, 0.0015], ["S", 0.36, 0.3117, 0.1134], ["Mo", 0.8594, 0.9784, 0.0574], ["S", 0.5257, 0.6444, 0.0014], ["S", 0.5259, 0.645, 0.1133], ["Mo", 0.6923, 0.1443, 0.0569], ["S", 0.36, 0.8124, 0.0012], ["S", 0.3591, 0.8109, 0.113], ["Mo", 0.8597, 0.4783, 0.0567], ["S", 0.5254, 0.1446, 0.0012], ["S", 0.5264, 0.1448, 0.113], ["Mo", 0.0264, 0.8112, 0.0574], ["S", 0.6923, 0.4783, 0.0013], ["S", 0.6935, 0.4782, 0.1131], ["Mo", 0.026, 0.3109, 0.0574], ["S", 0.6929, 0.9776, 0.0011], ["S", 0.6922, 0.9783, 0.1131], ["B", 0.295, 0.8659, 0.543], ["O", 0.6474, 0.9885, 0.6874], ["B", 0.4823, 0.7426, 0.3445], ["O", 0.1473, 0.9127, 0.3869], ["B", 0.0479, 0.6921, 0.5663], ["O", 0.6993, 0.4166, 0.3463], ["O", 0.4912, 0.6781, 0.5329], ["O", 0.1371, 0.5735, 0.3011], ["Ti", 0.9782, 0.0237, 0.8216], ["O", 0.7839, 0.0077, 0.4152], ["O", 0.8468, 0.7409, 0.6599], ["O", 0.9472, 0.6646, 0.6002], ["O", 0.5897, 0.1901, 0.4074], ["B", 0.4567, 0.4913, 0.769], ["O", 0.3404, 0.7715, 0.539], ["B", 0.2517, 0.8871, 0.3734], ["O", 0.4594, 0.2444, 0.5518], ["O", 0.2841, 0.0612, 0.8545], ["O", 0.2202, 0.1419, 0.3282], ["B", 0.0827, 0.0697, 0.3145], ["B", 0.4724, 0.788, 0.5428], ["B", 0.1336, 0.4088, 0.4355], ["O", 0.5409, 0.9772, 0.7664], ["O", 0.0231, 0.3186, 0.7284], ["B", 0.7153, 0.9871, 0.5451], ["B", 0.3279, 0.4751, 0.3691], ["B", 0.708, 0.7034, 0.6566], ["O", 0.8612, 0.2573, 0.8385], ["O", 0.3731, 0.0038, 0.5288], ["O", 0.05, 0.4481, 0.8002], ["O", 0.897, 0.3628, 0.4994], ["O", 0.388, 0.9907, 0.3785], ["O", 0.9284, 0.6525, 0.7746], ["B", 0.6789, 0.8759, 0.4028], ["B", 0.6955, 0.7576, 0.2641], ["O", 0.0798, 0.1438, 0.7076], ["O", 0.4732, 0.4571, 0.5354], ["B", 0.027, 0.4419, 0.3051], ["O", 0.6049, 0.5674, 0.6588], ["O", 0.7543, 0.7043, 0.8055], ["O", 0.82, 0.4481, 0.436], ["B", 0.1734, 0.7083, 0.3126], ["B", 0.9989, 0.3654, 0.8396], ["O", 0.0521, 0.3341, 0.2951], ["B", 0.9961, 0.4078, 0.7549], ["O", 0.4867, 0.5613, 0.4603], ["O", 0.0219, 0.5856, 0.5347], ["B", 0.8, 0.1369, 0.8649], ["B", 0.9585, 0.7392, 0.6417], ["O", 0.0857, 0.8089, 0.6645], ["O", 0.4691, 0.5805, 0.7991], ["O", 0.9243, 0.4332, 0.2257], ["O", 0.4185, 0.9462, 0.8588], ["O", 0.916, 0.4552, 0.7344], ["B", 0.7665, 0.3542, 0.3228], ["B", 0.6992, 0.1265, 0.2824], ["O", 0.2886, 0.0265, 0.6832], ["O", 0.2253, 0.7584, 0.3577], ["O", 0.9645, 0.1503, 0.4673], ["O", 0.8166, 0.0665, 0.5773], ["O", 0.2169, 0.4154, 0.3993], ["Ti", 0.5834, 0.4158, 0.6917], ["B", 0.6038, 0.0394, 0.7227], ["O", 0.0261, 0.4345, 0.4255], ["O", 0.1679, 0.8012, 0.2822], ["O", 0.5769, 0.0024, 0.2737], ["B", 0.0507, 0.2484, 0.5002], ["O", 0.5892, 0.86, 0.3668], ["O", 0.0499, 0.2303, 0.5484], ["O", 0.8725, 0.3809, 0.5819], ["Ti", 0.7617, 0.6128, 0.3399], ["O", 0.825, 0.1346, 0.2748], ["O", 0.0773, 0.3931, 0.8798], ["O", 0.9802, 0.707, 0.2107], ["O", 0.7341, 0.4088, 0.6481], ["Ti", 0.6376, 0.3744, 0.4189], ["O", 0.4529, 0.7627, 0.2986], ["O", 0.7967, 0.9612, 0.8054], ["O", 0.1531, 0.3724, 0.481], ["O", 0.1619, 0.8207, 0.5606], ["O", 0.4569, 0.2593, 0.6603], ["B", 0.854, 0.5301, 0.7501], ["B", 0.5353, 0.1018, 0.7701], ["O", 0.6593, 0.0682, 0.8712], ["Ti", 0.6406, 0.7851, 0.7998], ["O", 0.7358, 0.9785, 0.4972], ["O", 0.9098, 0.7309, 0.3764], ["B", 0.8869, 0.7466, 0.7894], ["O", 0.555, 0.3546, 0.477], ["O", 0.6263, 0.5435, 0.3992], ["B", 0.0585, 0.2204, 0.7419], ["B", 0.3851, 0.1217, 0.6513], ["B", 0.3289, 0.2524, 0.3497], ["O", 0.6799, 0.8117, 0.6525], ["O", 0.0707, 0.1909, 0.7887], ["B", 0.8061, 0.4024, 0.6159], ["O", 0.8519, 0.6209, 0.2849], ["O", 0.4112, 0.6178, 0.3677], ["B", 0.9573, 0.1526, 0.5839], ["O", 0.0246, 0.1135, 0.2807], ["B", 0.5436, 0.942, 0.8585], ["O", 0.9875, 0.8864, 0.7878], ["O", 0.2155, 0.6353, 0.9005], ["B", 0.1559, 0.9519, 0.6653], ["O", 0.6754, 0.7657, 0.4259], ["O", 0.9064, 0.4189, 0.3276], ["B", 0.5923, 0.6237, 0.4278], ["B", 0.9659, 0.1978, 0.2838], ["O", 0.0065, 0.1721, 0.6296], ["O", 0.6485, 0.8417, 0.2474], ["O", 0.9926, 0.941, 0.3344], ["B", 0.4939, 0.3502, 0.5197], ["B", 0.0185, 0.8611, 0.3659], ["B", 0.5588, 0.8713, 0.2733], ["B", 0.9311, 0.4461, 0.538], ["B", 0.4122, 0.108, 0.5623], ["O", 0.7825, 0.7373, 0.2303], ["O", 0.3225, 0.4983, 0.8975], ["B", 0.6481, 0.8624, 0.6923], ["O", 0.4775, 0.1398, 0.8044], ["B", 0.4608, 0.1296, 0.3869], ["O", 0.6213, 0.7927, 0.7341], ["O", 0.4417, 0.4019, 0.7374], ["B", 0.1599, 0.9626, 0.8766], ["B", 0.8295, 0.0455, 0.4613], ["B", 0.9165, 0.4176, 0.4526], ["O", 0.5805, 0.9098, 0.5609], ["O", 0.4212, 0.2316, 0.3778], ["O", 0.146, 0.8425, 0.8961], ["O", 0.8909, 0.0988, 0.8857], ["O", 0.3975, 0.0645, 0.6089], ["O", 0.6722, 0.6967, 0.3072], ["B", 0.8851, 0.6839, 0.2413], ["B", 0.0609, 0.1152, 0.6599], ["B", 0.4814, 0.5661, 0.5093], ["O", 0.5481, 0.825, 0.8483], ["O", 0.0524, 0.9896, 0.8771], ["O", 0.3609, 0.389, 0.344], ["O", 0.6799, 0.2314, 0.3], ["B", 0.3946, 0.0473, 0.8405], ["O", 0.7179, 0.4827, 0.7375], ["O", 0.0952, 0.0198, 0.642], ["O", 0.601, 0.1661, 0.7266], ["B", 0.2056, 0.5089, 0.8915], ["H", 0.9578, 0.5304, 0.2159], ["H", 0.8008, 0.7847, 0.1992], ["H", 0.9085, 0.3816, 0.1964], ["H", 0.117, 0.7635, 0.2519], ["H", 0.8478, 0.0211, 0.9079], ["H", 0.1292, 0.6349, 0.8941], ["H", 0.3065, 0.4058, 0.8907], ["H", 0.2336, 0.8412, 0.8949]]}, "definitions": "The barrier for holes is the channel's valence edge less the insulator's, and that for electrons is the insulator's conduction edge less the channel's. By our own rule, the glass's valence edge passes over one filled level for every 20 anions, which in oxides usually puts it 0.2 to 0.7 eV under the highest, and with nitrogen can put it further. Its conduction edge passes over up to as many empty levels that are spread over fewer than ten atoms.", "run_times": ["r²SCAN and HSE06 on the channel in our DFT code, 2 runs (3 to 12 atoms): 8 to 30 s each on 16 vCPUs (AMD EPYC, Intel Xeon).", "melt, quench and vibrations of the glass with PET-MAD, 6 runs (130 atoms): 2,050 to 2,421 s each on 4 vCPUs (Intel Xeon).", "r²SCAN relaxation of the glass in our DFT code, 6 runs (130 atoms): 234 to 874 s each on 16 vCPUs (AMD EPYC).", "levels of the glass in our DFT code, once with HSE06 and twice with dielectric-dependent PBE0, 6 runs (130 atoms): 256 to 439 s each on 16 vCPUs (AMD EPYC).", "melt and quench of the film with PET-MAD, 16 runs (152 atoms): 2,511 to 3,055 s each on 4 vCPUs (AMD EPYC).", "relaxation of the sheet on the film with PET-MAD and D3, 16 runs (188 atoms): 616 to 870 s each on 4 vCPUs (AMD EPYC).", "r²SCAN+rVV10 relaxation of the stack in our DFT code, 16 runs (188 atoms): 75 to 127 s each on 16 vCPUs (AMD EPYC, Intel Xeon)."]}